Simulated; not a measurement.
{"formula": "TlAg2IrCl6", "space_group": "R-3", "property": "refractive index and optical absorption", "method": {"name": "r²SCAN+rVV10 by independent particles, moved to HSE06's gap, without excitons, local fields, phonons or spin–orbit coupling", "program": "dft", "known_error": "In our tests on 54 crystals with direct gaps over 1.2 eV, it missed the refractive index measured below the gap by 3% on average, while Abbe numbers were about a quarter too high, and absorption near the edge was often only half the measured."}, "notes": ["If p, d or f levels of Tl and Ir form a band edge, spin–orbit coupling mixes them, which can brighten a weak or forbidden transition, though not one that parity forbids.", "If this gap lies between the filled and the empty d levels of Ir, excitations within that shell can absorb light far below it.", "The onsets share the error of HSE06's gap. We have no test on such crystals, and in our tests on nine compounds of Pd, Pt or Ir without moments, none an oxide, fluoride or chloride, HSE06 missed the measured gap by 0.3 eV on average, either way.", "In our tests on five halides of Tl or Pb, HSE06's gap with the coupling was 0.4 to 1.0 eV narrower than the measured one.", "Coordinates of k are in the reciprocal axes of the conventional cell.", "The remaining notes are on the crystal's structure and ground state.", "r²SCAN+rVV10 puts Cu's and Ag's filled d levels too high, so such a compound's gap is typically 1 to 2 eV too narrow, and can close.", "With spin–orbit coupling a gap in r²SCAN+rVV10 is usually too narrow, so it needn't be nearer the real one than the gap without."], "caution": "Some of these results are doubtful; see the notes after them.", "structure": {"cell": {"a": 6.662, "c": 19.975}, "sites": [["Tl", "3a", 0, 0, 0], ["Ag", "6c", 0, 0, 0.1608], ["Ir", "3b", 0, 0, 0.5], ["Cl", "18f", -0.0231, 0.2752, 0.5682]], "relaxed_in": "r²SCAN+rVV10", "starting_structure": "a calculated one from the Alexandria database"}, "values": {"refractive_index_at_long_wavelengths": 2.03, "electronic_permittivity": 4.11, "refractive_index_at_589_nm": 2.09, "refractive_index_at_589_nm_by_polarisation": {"across c": 2.09, "along c": 2.1}, "birefringence_at_long_wavelengths": 0.007, "birefringence_at_589_nm": 0.011, "abbe_number": 21, "onset_of_direct_absorption_at_1_per_μm_eV": 3.52, "onset_above_band_gap_eV": 0.34, "onset_of_direct_absorption_at_10_per_μm_eV": 4.8, "direct_absorption_at_589_nm_per_μm": 0, "efficiency_of_an_ideal_solar_cell_0.5_μm_thick_by_direct_absorption_percent": 1.3}, "ground_state": {"method": "r²SCAN+rVV10", "program": "dft", "energy_above_hull_meV_per_atom": 37, "magnetic_order": "none"}, "notes_on_the_results": {"notes": ["Every transition is moved up by 1.15 eV, which makes the least direct gap 3.32 eV, as in HSE06. The band gap in HSE06 is 3.18 eV, and without phonons nothing is absorbed between the two.", "The transition across r²SCAN+rVV10's least direct gap, at the zone-boundary point k = (0.5, 0, 0.5), is forbidden or nearly so: its Kane energy 2|p|²/m is under 0.01 eV. The first transition at that point whose mean Kane energy is 1 eV or more lies 2.58 eV higher.", "The polarisations' onsets lie close together: their spread, from where one reaches 1 per μm to where all do, is 0.01 eV.", "Up to 10 eV, the mean ε₂, smoothed by 0.1 eV, has peaks of 0.86 at 3.8 eV, 5.8 at 6.4 eV and 5.8 at 8.0 eV.", "Sunlight (AM1.5G) offers 1.1 mA/cm² above the band gap of 3.18 eV, of which a film 500 nm thick on a mirror, with no reflection at its front, absorbs 0.5 by direct transitions. With only the radiative loss of a perfect absorber with that gap, a film's efficiency would be 1.3%.", "Spin–orbit coupling, which is left out, narrows the least direct gap by 0.09 eV, and may move the onsets by as much."]}, "run_times": {"this_property": ["HSE06 single point with band energies (10 atoms, 50 k-points, bands at 2 k-points): 28 s on 16 vCPUs (Intel Xeon).", "r²SCAN+rVV10 single point with independent-particle optics (10 atoms, 81 k-points, 107 bands, k·p interpolation between the k-points): 47 s on 4 vCPUs (Intel Xeon).", "r²SCAN+rVV10 single point with independent-particle optics (10 atoms, 81 k-points, 1 k-point for the optics, 24 empty bands): 29 s on 4 vCPUs (Intel Xeon).", "Together these used 13 vCPU-minutes."]}}